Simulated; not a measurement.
{"formula": "K3SmAs2S8", "space_group": "C2/c", "property": "relaxed structure and ground state", "method": {"name": "vdW-DF-cx", "program": "VASP 6.6.1", "in_general": "The crystal is relaxed with density functional theory in VASP, a plane-wave PAW code, using vdW-DF-cx, a nonlocal van der Waals functional, with spin. DFT starts from a learned potential's guess (PET-MAD or PET-OMat) where that lies near the starting structure, and from the starting structure too where the guess goes far. A few collinear magnetic orders are tried wherever a moment survives, and the relaxation keeps the starting symmetry unless such an order lowers it. All this is at 0 K, for perfectly ordered crystals, without zero-point energy, spin–orbit coupling or a Hubbard U. VASP gives the energies, forces and stresses, and our own optimiser moves the atoms and the cell, with the stress corrected for the finite cutoff.", "caveats": ["Sm's empty 4f level may really lie below the conduction band, and narrow the gap.", "Holding 4f in the core can leave false steps in formation energy against La and Lu, which keep it in the valence. We haven't measured them in vdW-DF-cx. A frozen 4f shell overstates the lanthanides' contraction. In our r²SCAN tests against measured cells, insulators' volumes were typically 2% too large with Pr or Nd and 1 to 2% too small with Dy to Tm, against 0.5% too large with Y, La or Lu.", "Our PAW files hold the 4f electrons of Sm in the core, as those of a trivalent ion, so its 4f moments and levels are left out unless a method treats that shell by name."]}, "notes": ["Sm is calculated as trivalent, with its 4f electrons held in the core, so their moment and levels are left out."], "values": {"volume_Å3_per_atom": 27.1, "density_g_per_cm3": 2.95, "formation_energy_eV_per_atom": -0.964, "band_gap_eV": 1.61, "least_direct_gap_eV": 1.73, "magnetic_order_without_4f_moments": "none"}, "structure": {"cell": {"a": 10.357, "b": 18.61, "c": 8.835, "beta": 116.98}, "sites": [["K", "4a", 0, 0, 0], ["K", "4e", 0, 0.2381, 0.25], ["K", "4e", 0, 0.4954, 0.25], ["Sm", "4e", 0, 0.7436, 0.25], ["As", "8f", 0.2183, 0.3779, 0.1025], ["S", "8f", 0.0152, 0.3571, 0.5211], ["S", "8f", 0.183, 0.1761, 0.6505], ["S", "8f", 0.2012, 0.1727, 0.063], ["S", "8f", 0.2461, 0.0083, 0.8733]], "relaxed_in": "vdW-DF-cx", "starting_structure": "a measured one from the Crystallography Open Database", "before_relaxation": {"space_group": "C2/c", "cell": {"a": 10.374, "b": 18.823, "c": 8.848, "beta": 117.01}, "sites": [["K", "4a", 0, 0, 0], ["K", "4e", 0, 0.2362, 0.25], ["K", "4e", 0, 0.495, 0.25], ["Sm", "4e", 0, 0.743, 0.25], ["As", "8f", 0.218, 0.3769, 0.104], ["S", "8f", 0.0129, 0.3562, 0.5177], ["S", "8f", 0.1835, 0.1768, 0.6524], ["S", "8f", 0.2008, 0.1718, 0.0593], ["S", "8f", 0.2461, 0.0115, 0.8716]]}}, "measured": ["Measured at 220 K: a = 10.374 Å, b = 18.823 Å, c = 8.848 Å and β = 117.01° (Wu et al., Inorganic Chemistry, 2006; COD 4332844). The relaxed volume is 1.4% smaller. In the measured cell, the relaxed fractional coordinates put every atom within 0.07 Å of its measured place."], "notes_on_the_results": {"notes": ["Relaxed K₃SmAs₂S₈: space group C2/c, 28 atoms in the primitive cell, 27.10 Å³ per atom, 2.95 g/cm³", "Neighbours: K1 has 8 S (4 at 3.13 to 3.22 and 4 at 3.72 to 3.73 Å). K2 and K3 have 8 S at 3.18 to 3.47 Å. Sm has 8 S at 2.81 to 3.07 Å. As has 4 S (1 at 2.14, 2 at 2.19 and 1 at 2.20 Å) [AsS₄ tetrahedron, angles 105 to 113°]. S1 and S2 have 1 As at 2.19 Å, 1 Sm at 2.81 to 2.85 Å and 3 K at 3.21 to 3.72 Å. S3 has 1 As at 2.20 Å, 2 Sm at 3.03 and 3.07 Å and 2 K at 3.42 and 3.73 Å. S4 has 1 As at 2.14 Å and 4 K at 3.13 to 3.27 Å. The shortest K–As distance is 3.74 Å.", "DFT ends in this structure both from the starting structure and from a learned potential's guess.", "Formation energy: −0.964 eV per atom, from bcc K (space group Im-3m), rhombohedral Sm (space group R-3m), grey As (space group R-3m) and orthorhombic S₈ (space group Fddd).", "Holding 4f in the core can leave false steps in formation energy against La and Lu, which keep it in the valence. We haven't measured them in vdW-DF-cx. A frozen 4f shell overstates the lanthanides' contraction. In our r²SCAN tests against measured cells, insulators' volumes were typically 2% too large with Pr or Nd and 1 to 2% too small with Dy to Tm, against 0.5% too large with Y, La or Lu. Sm's empty 4f level may really lie below the conduction band, and narrow the gap.", "Magnetism: no moments survive from a start with parallel spins. Sm's 4f moment is left out, since its 4f electrons are held in the core.", "Band gap (vdW-DF-cx): 1.61 eV, indirect, from the zone-boundary point k = (0, 1, 0) to Γ. The least direct gap is 1.73 eV, at the zone-boundary point k = (0, 1, 0). Here k is in the reciprocal axes of the conventional cell."]}, "run_times": {"this_calculation": ["The learned potential PET-OMat, first guess at the structure, which DFT may not use (28 atoms): 13 s on 4 vCPUs (AMD EPYC).", "VASP, vdW-DF-cx single point, 3 runs (28 atoms): from 83 s (6 k-points, spin-polarised, light settings) to 3.6 min (36 k-points) on 32 vCPUs, summing to 6.6 min.", "The learned potential PET-OMat, finite-difference Hessian to precondition DFT's relaxation, 2 runs (28 atoms): 12 to 15 s each on 4 vCPUs (AMD EPYC).", "VASP, vdW-DF-cx relaxation, 2 runs (28 atoms): 2.5 min (4 k-points, 3 steps) and 5.9 min (6 k-points, 5 steps) on 32 vCPUs.", "VASP, vdW-DF-cx single point with band energies (28 atoms, 16 k-points, bands at 55 k-points): 6.7 min on 32 vCPUs (Intel Xeon).", "Together these used 12 vCPU-hours."]}}